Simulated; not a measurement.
{"formula": "Na4OBr2", "space_group": "I4/mmm", "property": "elastic stiffness", "method": {"name": "r²SCAN, from the stresses under strains of about 1% with the atoms relaxed, at 0 K", "program": "dft", "known_error": "In our tests of r²SCAN on semiconductors and insulators without moments, the bulk modulus was typically 6% from the measured one (167 crystals), and the shear modulus 4%, mostly too high (57)."}, "notes": ["The constants are the independent ones, in Voigt's notation, with x along a and y in the plane of a and b.", "The first three moduli are a polycrystal's, as Hill's means of Reuss's and Voigt's bounds, and they give the sound speeds and the Debye temperature. The hydrostatic bulk modulus is a single crystal's, in the limit of zero pressure. The minimum conductivity is Cahill's estimate of what vibrations alone would carry in the same solid fully disordered, at high temperature, and isn't the crystal's.", "An elastically stable crystal can still have unstable vibrations.", "The remaining notes are on the crystal's structure and ground state.", "The gap in r²SCAN is typically 20 to 30% too narrow, by our tests."], "values": {"bulk_modulus_GPa": 28.4, "shear_modulus_GPa": 17.0, "young_modulus_GPa": 42.6, "poisson_ratio": 0.25, "elastically_stable": true, "elastic_constants_GPa": {"C11": 58.8, "C12": 12.1, "C13": 14.8, "C33": 55.1, "C44": 13.2, "C66": 17.2}, "density_g_per_cm3": 2.98, "hydrostatic_bulk_modulus_GPa": 28.4, "bulk_modulus_bounds_GPa": [28.4, 28.4], "shear_modulus_bounds_GPa": [16.6, 17.5], "universal_anisotropy_index": 0.27, "bulk_over_shear_modulus": 1.67, "young_moduli_along_x_y_z_GPa": [53.6, 53.6, 48.9], "linear_compressibilities_along_x_y_z_per_TPa": [11.6, 11.6, 11.9], "longitudinal_sound_speed_km_per_s": 4.14, "transverse_sound_speed_km_per_s": 2.39, "mean_sound_speed_km_per_s": 2.65, "debye_temperature_K": 285, "minimum_lattice_thermal_conductivity_W_per_m_K": 0.65}, "structure": {"cell": {"a": 4.484, "c": 14.853}, "sites": [["Na", "4c", 0, 0.5, 0], ["Na", "4e", 0, 0, 0.1521], ["O", "2a", 0, 0, 0], ["Br", "4e", 0, 0, 0.3495]], "relaxed_in": "r²SCAN", "starting_structure": "a measured one from the Crystallography Open Database"}, "ground_state": {"method": "r²SCAN", "program": "dft", "energy_above_hull_meV_per_atom": 1, "magnetic_order": "none"}, "run_times": {"this_property": ["r²SCAN relaxation in a fixed cell for the elastic constants, 2 runs (7 atoms, 147 k-points, 4 steps): 7 to 8 s each on 16 vCPUs (AMD EPYC).", "r²SCAN relaxation in a fixed cell for the elastic constants, 3 runs (7 atoms, 147 k-points): from 8 s (1 step) to 15 s (4 steps) on 4 vCPUs (AMD EPYC), summing to 33 s.", "Together these used 6.2 vCPU-minutes."]}}